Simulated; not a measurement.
{"formula": "Ca4Pd2PtAg", "space_group": "R-3m", "property": "orbital make-up of the electronic states", "method": {"name": "r²SCAN, with Löwdin's projections of the states", "program": "our DFT code", "known_error": "In our tests on 61 crystals, our DFT code and VASP agreed within 0.05 eV on a centre and 1 point on a share nine times in ten, but another choice of orbitals often changes a share by 10 to 60% of itself, and typically moves a centre by 0.1 eV, or by 0.3 for an early metal's d and 0.7 for a metal's p."}, "notes": ["Our DFT code projects the states on free atoms' orbitals, made orthogonal by Löwdin's method, and our own script averages over energy, so counts and shares are approximate.", "A shell's centre is the mean energy of the middle 80% of its filled states, over all its element's atoms, and its marks are the means around their 10% and 90% points. Its count includes its share of the bonds, so a formally empty shell has one too.", "Energies are from the Fermi level, and states are counted down to −12 eV. A shell may have gaps between its marks, so its centre is a mean and needn't be a level. Weight in a distant band can pull a mark far out, and the centre too.", "Densities of states are of both spins, and are converged to about 5%, except beside narrow peaks and in dips. Those at the Fermi level are averaged over about 0.1 eV, so beside a steep edge they take in its tail.", "The empty d shell of Ca is projected on for the shares, and not for the counts.", "The d shell of Ca is wide enough to take in part of the neighbours' states, so its weight at the Fermi level can be too high.", "These states are calculated without spin–orbit coupling, which would split Pt 5d."], "caution": "Some of these results are doubtful; see the notes after them.", "values": {"filled_shells": {"Pd 4d": {"electrons_per_atom": 9.7, "centre_eV": -2.68, "lower_mark_eV": -3.4, "upper_mark_eV": -2.1}, "Pt 5d": {"electrons_per_atom": 9.5, "centre_eV": -2.89, "lower_mark_eV": -3.4, "upper_mark_eV": -2.1}, "Ag 4d": {"electrons_per_atom": 9.9, "centre_eV": -5.13, "lower_mark_eV": -5.2, "upper_mark_eV": -4.9}}, "states_at_the_fermi_level_per_eV_per_atom": 0.23, "mean_states_per_eV_per_atom_in_ranges_from_the_fermi_level": {"−1.5 to 0 eV": 0.33, "−0.3 to 0 eV": 0.23, "0 to 0.3 eV": 0.28, "0 to 1.5 eV": 0.51}, "shares_at_the_fermi_level_percent": {"Ca 3d": 38, "Pd 4d": 7, "Pt 5d": 4, "Ag 4d": 1, "the rest": 50}, "states_at_the_fermi_level_per_eV_per_atom_of_its_element": {"Ca 3d": 0.17, "Pd 4d": 0.064, "Pt 5d": 0.082, "Ag 4d": 0.02}}, "structure": {"cell": {"a": 5.001, "c": 24.52}, "sites": [["Ca", "6c", 0, 0, 0.1206], ["Ca", "6c", 0, 0, 0.3707], ["Pd", "6c", 0, 0, 0.2464], ["Pt", "3a", 0, 0, 0], ["Ag", "3b", 0, 0, 0.5]], "relaxed_in": "r²SCAN", "starting_structure": "a calculated one from the Alexandria database"}, "ground_state": {"method": "r²SCAN", "program": "our DFT code", "energy_above_hull_meV_per_atom": 30, "magnetic_order": "none"}, "notes_on_the_results": {"notes": ["Within 1.5 eV of the Fermi level the density of states, per eV and atom and averaged over about 0.1 eV, is highest (0.61) at +0.60 eV. Within 1.5 eV of the Fermi level it is lowest (0.23) at −0.15 eV.", "The rest of the states lies in shells that aren't named, such as most elements' outer s, or in no orbital, as between the atoms. At the Fermi level it is so large that the named shells are a poor description. Most metals' empty p shells aren't projected on, so their neighbours' counts and shares take in part of that weight."]}, "run_times": {"this_property": ["Our DFT code, r²SCAN single point with density of states, 2 runs (8 atoms, 8×8×8 k-mesh, 16×16×16 k-mesh for the density of states): 21 to 35 s each on 16 vCPUs (AMD EPYC).", "Of these, the runs added for the analysis of the shells (methods run: r²SCAN) used 9.3 vCPU-minutes.", "Of these, the runs added for the analysis of the Fermi level (methods run: r²SCAN) used 5.6 vCPU-minutes.", "A calculation may also rest on runs that weren't added for it."]}}